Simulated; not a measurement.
{"formula": "Mg3Au4Ga4", "space_group": "Immm", "property": "plasma frequency and Fermi velocity", "method": {"name": "r²SCAN", "program": "The DFT code and BoltzTraP2 26.3.1", "known_error": "In our tests on 28 metals, its plasma frequencies missed the measured ones by 13% in the median and were mostly too high, most of all in the magnets Fe and FeSn, at 1.7 and 2.6 times the measured."}, "notes": ["BoltzTraP2 interpolated the bands from 1193 irreducible k-points. The sums over the Fermi surface are at 300 K, without spin–orbit coupling. The plasma frequency is Drude's, unscreened. All electrons are taken to have one mean free path λ, which isn't calculated. Correlations that make electrons heavier are left out."], "structure": {"cell": {"a": 3.413, "b": 8.176, "c": 14.432}, "sites": [["Mg", "2a", 0, 0, 0], ["Mg", "4j", 0.5, 0, 0.3953], ["Au", "4h", 0, 0.2193, 0.5], ["Au", "4i", 0, 0, 0.2368], ["Ga", "8l", 0, 0.2888, 0.3283]], "relaxed_in": "r²SCAN", "starting_structure": "a calculated one from the Alexandria database"}, "values": {"plasma_frequency_eV": 5.89, "rms_fermi_velocity_1e5_m_per_s": 8.79, "resistivity_times_mean_free_path_1e-16_ohm_m2": 13.7, "lowest_plasma_frequency_eV": 5.12, "highest_plasma_frequency_eV": 6.29, "resistivity_times_mean_free_path_along_best_axis_1e-16_ohm_m2": 12.6, "resistivity_times_mean_free_path_along_worst_axis_1e-16_ohm_m2": 16.1}, "ground_state": {"method": "r²SCAN", "program": "dft", "energy_above_hull_meV_per_atom": 46, "magnetic_order": "none"}, "notes_on_the_results": {"notes": ["The plasma frequency is 6.29 eV along c, 6.19 along a and 5.12 along b, with a root mean square of 5.89. On their own k-mesh, these sums have 0.31 states per eV and atom at the Fermi level.", "The resistivity times λ is 12.6 × 10⁻¹⁶ Ω m² along c, 12.8 along a and 16.1 along b, with a harmonic mean of 13.7."]}, "run_times": {"this_property": ["r²SCAN single point with band energies, 7 runs (11 atoms, 225 k-points): from 9 s (bands at 96 k-points) to 30 s (bands at 1,193 k-points) on 16 vCPUs, summing to 2.2 min.", "BoltzTraP2, band interpolation and Boltzmann transport, 4 runs (11 atoms, 7 bands): from 8 s (96 irreducible k-points) to 20 s (1,193 irreducible k-points) on 4 vCPUs (AMD EPYC), summing to 48 s.", "Together these used 38 vCPU-minutes."]}}